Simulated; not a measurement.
{"material": "amorphous Al₂O₃", "defect": "interstitial K", "method": "These results are calculated by density functional theory, in the hybrid HSE06 unless a key names another functional. The film is modelled by 6 periodic cells, with no surface, which were chosen from 8 for a low energy and a wide gap. First the learned potential PET-MAD-S 1.6 quenched them from the melt at about 60 K/ps, with springs to keep hot anions from pairing. r²SCAN then aged each by keeping whichever of over 100 local disturbances lowered it, and r²SCAN+rVV10 relaxed it to zero stress. Plain r²SCAN then relaxed its atoms once more. Each site is a random hollow of a cell. The film only relaxes about the defect, and isn't melted or annealed with it, so an impurity that was there during growth may be bonded otherwise. The search can move the defect by a bond or more, and to another place at each charge. Our plane-wave PAW DFT code relaxed each charge at fixed volume and spin, first in r²SCAN (500 eV) from distorted starts and from the neighbouring charges' structures, and then in HSE06 (450 eV) from the best of those, at the k-point (¼, ¼, ¼), with Γ too for the band edges. Spin–orbit coupling and zero-point motion are left out. Charged cells have Kumagai and Oba's correction, and vertical levels that of Gake et al., both in our own code, with the film's dielectric constants from perturbation theory in r²SCAN, at Γ in one to three of its cells.", "known_error": "In our tests, mostly on vacancies, H and main-group guests in oxides and nitrides, a site's thermodynamic level in HSE06 moved by 0.05 eV in VASP at the same structures (root mean square), by 0.2 in a cell four times as large, and by 0.2 with 60% more starts, which moved a mean of six sites by 0.1. Most hardly moved, and a few by 1 eV or more. Those starts moved HSE06's vertical levels by 0.4 eV, and formation energies in both HSE06 and r²SCAN by 0.2, apart from two sites in Si₃N₄. Where we compared them, HSE06's gaps of such cells lay from about 1.5 eV under measured ones (SiO₂ and AlN) to about 1 over (Nb₂O₅), so whether a level near an edge is in a real film's gap isn't settled.", "check_against_measurements": "In HSE06, eleven vertical levels in amorphous oxides were 0.9 eV from measured absorption, photoemission and detrapping energies (root mean square), which misses our bar of 0.6, though an absorption also has the attraction that these leave out. The error in a change was 1.2 eV, against 2.1 for predicting none. HSE06's thermodynamic levels in two silicate glasses failed against redox potentials in melts: under 80% of pairs were in order, and changes were worse than predicting none. A melt compensates each charge and these cells don't, and the errors follow the defect's charge, by about 1 eV for each unit.", "definitions": "A level is the Fermi level at which two relaxed charges are equal in energy, whatever barrier lies between them. A vertical level keeps the atoms of its first charge, and has no attraction between electron and hole. Each method's edges are its own highest filled and lowest empty levels of the same cell with nothing added. They can be tail states, and they and the film's own traps can lie on the miscoordinated atoms that a fast quench leaves. U is the level at which a charge gains an electron less that at which it loses one. It is given only at sites where every carrier is on or beside the defect, and the spin on the K changes in both steps with no bond between anions made or broken, so its mean needn't be the difference of the mean levels. A carrier counts as spread if under about half of it lies in a sphere of 15 atoms' volume. So small a cell can't hold a shallow, hydrogen-like state. A state with no unpaired electron is spin-restricted. Each method has its own state of each charge, which is the lowest that it found, except that one with a spread carrier has to be 0.7 eV lower to count, and one with a carrier trapped elsewhere 0.5 eV. Charges that weren't tried can be lower, as the film itself can trap further carriers. A bond is any contact within 0.45 Å of the covalent radii's sum that no third atom bridges at over 80°. Formation energies have the Fermi level at the method's own valence edge, and exchange atoms with bcc K. They leave out what the glass itself gained, where undoing the defect shows a gain. If the K held all the change, its formal valence would be the charge. An atom's spin or share is that in its Voronoi cell.", "charges_tried": ["+1", "0"], "site": "2 of 6", "place_angstrom": [2.58, 5.58, 5.8], "the_host_cells_atoms_by_number_of_bonds_in_r2scan": {"Al": {"4": 15, "5": 23, "6": 6}, "O": {"3": 53, "4": 13}}, "structure_before_relaxing_made_from_the_r2scan_host": {"lattice_angstrom": [[10.613, 0.201, -0.081], [0.205, 10.437, 0.081], [-0.082, 0.079, 10.507]], "positions_angstrom": {"Al1": [0.09, 1.56, 0.84], "Al2": [10.36, 4.73, 2.03], "Al3": [6.08, 9.12, 5.41], "Al4": [9.08, 7.19, 0.72], "Al5": [10.92, 10.19, 6.19], "Al6": [1.1, 4.56, 4.69], "Al7": [6.62, 8.23, 0.24], "Al8": [9.06, 8.56, 5.36], "Al9": [1.17, 6.33, 0.69], "Al10": [4.14, 3.89, 6.07], "Al11": [7.08, 5.2, 1.77], "Al12": [8.58, 2.74, 2.85], "Al13": [2.58, 0.48, 10.49], "Al14": [9.51, 4.34, 10.03], "Al15": [2.22, 7.5, 3.26], "Al16": [2.23, 0.08, 2.8], "Al17": [2.49, 2.92, 2.47], "Al18": [5.13, 1.25, 6.06], "Al19": [7.21, 7.86, 8.08], "Al20": [0.53, 5.56, 7.91], "Al21": [8.42, 10.6, 7.16], "Al22": [1.73, 3.21, 9.79], "Al23": [7.7, 0.56, 4.2], "Al24": [4.94, 3.39, 0.65], "Al25": [4.23, 6.46, 1.15], "Al26": [4.42, 6.78, 4.52], "Al27": [8.57, 10.39, 1.24], "Al28": [3.4, 0.84, 7.99], "Al29": [3.11, 9.39, 5.75], "Al30": [7.22, 7.48, 3.51], "Al31": [3.38, 5.25, 9.05], "Al32": [4.31, 8.61, 8.99], "Al33": [5.32, 0.55, 1.58], "Al34": [9.28, 2.84, 5.79], "Al35": [1.35, 7.0, 5.89], "Al36": [0.6, 8.96, 0.97], "Al37": [8.89, 1.88, 8.99], "Al38": [0.77, 8.59, 8.83], "Al39": [8.07, 4.79, 7.88], "Al40": [5.87, 0.5, 9.29], "Al41": [1.98, 2.05, 5.36], "Al42": [5.67, 2.74, 3.42], "Al43": [5.21, 6.2, 7.2], "Al44": [8.29, 5.3, 4.63], "O45": [8.32, 8.74, 7.01], "O46": [2.55, 9.13, 3.89], "O47": [5.61, 7.96, 4.1], "O48": [4.9, 7.86, 0.37], "O49": [7.68, 9.16, 4.2], "O50": [2.32, 1.61, 3.64], "O51": [1.3, 4.11, 2.92], "O52": [4.42, 4.56, 7.69], "O53": [2.65, 3.84, 5.13], "O54": [8.09, 3.51, 9.12], "O55": [4.93, 5.49, 5.53], "O56": [3.56, 0.18, 1.6], "O57": [6.92, 5.65, 3.52], "O58": [7.93, 7.68, 9.81], "O59": [6.89, 6.04, 7.9], "O60": [4.64, 10.19, 5.4], "O61": [0.76, 0.08, 1.77], "O62": [8.58, 7.0, 4.72], "O63": [9.1, 1.82, 7.19], "O64": [3.36, 1.94, 6.51], "O65": [9.35, 4.43, 3.54], "O66": [6.83, 9.94, 0.89], "O67": [7.57, 0.63, 8.7], "O68": [8.4, 4.39, 6.17], "O69": [5.33, 2.82, 5.15], "O70": [6.1, 9.01, 8.99], "O71": [10.71, 7.76, 10.08], "O72": [4.14, 6.87, 8.51], "O73": [3.13, 7.54, 5.64], "O74": [3.75, 6.57, 2.88], "O75": [10.49, 2.8, 9.6], "O76": [10.85, 8.54, 5.49], "O77": [1.85, 2.16, 0.93], "O78": [9.48, 8.92, 1.32], "O79": [8.15, 2.31, 4.53], "O80": [1.4, 6.33, 4.22], "O81": [1.78, 4.55, 8.55], "O82": [2.77, 6.14, 10.64], "O83": [0.5, 5.4, 6.19], "O84": [0.35, 2.83, 5.37], "O85": [1.73, 7.82, 1.67], "O86": [5.88, 7.9, 6.69], "O87": [1.59, 0.27, 5.76], "O88": [7.36, 7.29, 1.71], "O89": [10.36, 6.49, 1.81], "O90": [0.6, 4.6, 0.35], "O91": [8.48, 0.91, 2.59], "O92": [5.16, 1.19, 7.84], "O93": [9.6, 5.42, 8.55], "O94": [9.32, 0.88, 0.03], "O95": [9.36, 10.47, 5.44], "O96": [4.26, 3.12, 2.33], "O97": [1.21, 7.22, 7.77], "O98": [6.96, 3.41, 2.33], "O99": [9.81, 3.02, 1.61], "O100": [6.74, 0.37, 5.86], "O101": [2.28, 1.61, 9.1], "O102": [5.49, 5.13, 0.93], "O103": [5.94, 1.0, 3.18], "O104": [5.6, 1.76, 0.26], "O105": [8.56, 5.19, 0.74], "O106": [3.3, 9.5, 7.62], "O107": [3.5, 3.78, 10.14], "O108": [4.25, 10.33, 9.73], "O109": [1.6, 9.6, 10.1], "O110": [10.49, 9.99, 7.86], "K111": [2.58, 5.58, 5.8]}}, "gap_in_hse06_ev": 5.55, "gap_in_r2scan_ev": 4.45, "levels": [{"charges": "+1/0", "above_valence_edge_in_hse06_ev": 5.37, "below_conduction_edge_in_hse06_ev": 0.18, "above_valence_edge_in_r2scan_ev": 4.45, "notes_on_hse06": ["Here a carrier lies mainly on the film's atoms beyond the defect's first neighbours at charge 0, in a trap that the film has anyway or that the defect made."]}], "states_in_hse06": [{"charge": "+1", "unpaired_electrons": 0, "lowest_of_the_charges_tried_at_fermi_levels": "below 5.37 eV", "formation_energy_in_r2scan_ev": -0.17, "correction_included_in_hse06_ev": 0.42, "bonds_of_the_added_K": "O at 2.30, O at 2.46, O at 2.50, O at 2.58, O at 2.63, O at 2.63, O at 2.63, O at 2.66, O at 2.67 Å", "unpaired_electrons_tried_in_either_method": [0], "starts": {"HSE06": 1, "r²SCAN": 7}, "largest_force_ev_per_angstrom": 0.032, "relaxed_positions_of_atoms_that_moved_over_0.15_angstrom": {"Al3": [5.87, 9.13, 5.53], "Al5": [10.87, 10.31, 6.28], "Al8": [9.03, 8.75, 5.35], "Al13": [2.53, 0.28, 10.48], "Al15": [2.31, 7.53, 3.54], "Al20": [0.41, 5.39, 7.99], "Al26": [4.71, 6.79, 4.4], "Al29": [2.99, 9.42, 5.65], "Al30": [7.28, 7.7, 3.28], "Al35": [0.2, 6.82, 5.76], "Al38": [0.59, 8.48, 8.83], "Al44": [8.4, 5.39, 4.74], "O46": [2.26, 9.3, 3.9], "O47": [5.78, 8.14, 4.04], "O49": [8.05, 9.13, 3.92], "O57": [7.17, 5.93, 3.58], "O61": [0.93, 0.1, 1.5], "O62": [9.05, 6.96, 5.17], "O73": [3.43, 7.74, 5.15], "O76": [10.82, 8.74, 5.47], "O77": [1.81, 2.32, 1.0], "O80": [1.27, 6.34, 4.43], "O83": [0.26, 5.1, 6.26], "O85": [1.76, 7.73, 1.85], "O87": [1.57, 0.35, 5.91], "O93": [9.52, 5.33, 8.65], "O95": [9.3, 10.6, 5.5], "O97": [0.67, 7.13, 7.66], "O98": [6.96, 3.54, 2.43], "O100": [6.66, 0.26, 5.75], "O109": [1.68, 9.33, 10.03], "K111": [2.66, 6.13, 6.6]}}, {"charge": "0", "unpaired_electrons": 1, "carriers": "some trapped elsewhere in the film", "lowest_of_the_charges_tried_at_fermi_levels": "above 5.37 eV", "formation_energy_in_r2scan_ev": 4.28, "bonds_of_the_added_K": "O at 2.29, O at 2.48, O at 2.52, O at 2.62, O at 2.62, O at 2.65, O at 2.66, O at 2.66, O at 2.67 Å", "atoms_with_most_spin": [{"atom": "Al38", "spin": 0.32, "from_the_added_atom_angstrom": 3.7, "bonds": "O at 1.78, O at 1.85, O at 1.92, O at 1.96 Å"}, {"atom": "Al32", "spin": 0.24, "from_the_added_atom_angstrom": 3.7, "bonds": "O at 1.85, O at 1.92, O at 1.94, O at 1.95, O at 2.07 Å"}], "other_minima": [{"uncorrected_energy_over_this_in_hse06_ev": 0.37, "unpaired_electrons": 1, "carriers": "some spread over the cell"}], "unpaired_electrons_tried_in_either_method": [1], "starts": {"HSE06": 2, "r²SCAN": 12}, "largest_force_ev_per_angstrom": 0.018, "relaxed_positions_of_atoms_that_moved_over_0.15_angstrom": {"Al3": [5.91, 9.12, 5.49], "Al8": [9.04, 8.74, 5.35], "Al15": [2.32, 7.52, 3.55], "Al20": [0.39, 5.43, 7.97], "Al26": [4.71, 6.78, 4.41], "Al30": [7.29, 7.69, 3.26], "Al32": [4.12, 8.54, 9.01], "Al35": [0.21, 6.82, 5.77], "Al36": [0.62, 8.96, 1.12], "Al43": [5.35, 6.1, 7.22], "Al44": [8.44, 5.38, 4.74], "O46": [2.35, 9.28, 3.91], "O47": [5.78, 8.11, 4.01], "O49": [8.03, 9.13, 3.95], "O57": [7.2, 5.91, 3.57], "O61": [0.62, 0.13, 1.92], "O62": [9.06, 6.95, 5.17], "O73": [3.45, 7.72, 5.18], "O76": [10.83, 8.73, 5.38], "O80": [1.28, 6.32, 4.42], "O83": [0.25, 5.08, 6.24], "O85": [1.74, 7.78, 1.87], "O88": [7.31, 7.29, 1.56], "O93": [9.53, 5.29, 8.66], "O97": [0.6, 7.13, 7.6], "O98": [6.98, 3.54, 2.43], "O100": [6.69, 0.27, 5.73], "O106": [3.37, 9.48, 7.48], "O109": [1.44, 9.8, 10.27], "K111": [2.66, 6.14, 6.63]}}]}